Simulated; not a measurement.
{"formula": "MgF2", "space_group": "P4_2/mnm", "property": "a dopant's or impurity's charge states, levels and formation energy", "of": {"defect": "Er on Mg's site"}, "series": ["Guests on Mg's site in MgF2 (P4_2/mnm)", "Er on Mg's site in different crystals"], "results": {"r²SCAN": {"method": {"name": "r²SCAN supercell at one k-point, searched from several starting structures in PBEsol, corrected for its size, and set against HSE06's band edges, with the energies of the states that are stable or nearly so from a larger supercell of 192 atoms, with the 4f electrons of Er held in the core, as many as Er³⁺ has", "program": "VASP 6.6.1 for the supercells and the alignment of the band edges, and our DFT code for the host's permittivities, gap in HSE06 and competing phases, with our own scripts for the search, the relaxations and the size correction", "known_error": "As it's run here, 16 levels of single donors were 0.12 eV from measured ones on average, or 39% of their mean depth. It gave no value for 4 more, which may be the harder ones. The tests of the method as it's run here weren't blind: the calculation, and our rules for which values count, were refined after results on those cases had been seen, though nothing was fitted to them. With earlier builds and no larger supercell, a blind test missed our pass mark on 20 donors, whose depths were 0.15 eV from measured ones on average (75% of the mean depth). Any level at which the 4f shell of Er gains or loses an electron is missing, and so is any charge that needs one. Formation energies were checked only for 8 interstitial 3d metals in Si, and were 0.43 eV (16%) from measured ones on average, and mostly too low.", "formation_energies": "They are VASP's, all raised by 0.38 eV, which is our DFT code's difference from it on single points at a charge of +1, each with its own elements. That is because VASP's PAW files here are lighter. At a charge of 0 the shifted energy still lies about 0.14 eV above our DFT code's. The codes' difference can change with the guest's valence and bonds, so at another charge most of that shift may not apply."}, "values": {"host_band_gap_in_HSE06_eV": 9.47, "stable_charges": [1, 0], "further_charges_may_be_stable": true, "transition_levels": [{"charges": "+1/0", "above_valence_band_eV": null, "below_conduction_band_eV": null}], "formation_energy_with_fermi_level_at_valence_band_top_eV": {"+1": -6.39, "0": null}, "formation_energy_with_fermi_level_in_mid_gap_eV": -1.66, "growth_for_these_energies": {"chemical_potentials_from_elements_at_0_K_eV": {"Er": 0.0, "Mg": 0.0}}, "unpaired_electrons_outside_4f_shells": {"+1": 0, "0": 1}}, "bader_charges": {"method": "Bader's partition of r²SCAN's density in our DFT code, on VASP's structures and spins, in units of e. They are usually much smaller than formal charges.", "by_the_cell's_charge": {"+1": {"guest": 2.38, "atom_that_it_replaces": 1.8, "nearest_neighbours": [{"element": "F", "count": 6, "mean_charge": -0.85, "in_the_perfect_crystal": -0.9}]}}}, "second_code": {"method": "Our DFT code repeated the stable states in r²SCAN as single points on VASP's structures and spins, with its own PAW files and its own energies of the elements. It then searched each for a lower electronic state, with the spin free and the atoms held. The structures, the band edges, any change in a larger supercell and any hydrogen-like estimate are taken from the first calculation, so those aren't checked. For a localised carrier only the closed shell at its structure was repeated, since its energy is taken from that.", "formation_energy_from_the_elements_in_mid_gap": {"VASP_eV": -2.03, "dft_eV": -1.66, "difference_as_percent": 18.6}, "search_by_charge": {"+1": "It found no state more than 0.05 eV lower."}}}, "HSE06": {"method": {"name": "HSE06 supercell at one k-point, with the atoms relaxed from where r²SCAN left them after a search in PBEsol, and corrected for its size, with r²SCAN's changes of energy in a larger supercell of 192 atoms, with the 4f electrons of Er held in the core, as many as Er³⁺ has", "program": "Our DFT code, after the semilocal runs in VASP 6.6.1, with our own scripts for the search, the relaxations and the size correction", "known_error": "As it's run here, 19 levels of single donors were 0.10 eV from measured ones on average, or 32% of their mean depth. It gave no value for 1 more, which may be the harder ones. The tests of the method as it's run here weren't blind: the calculation, and our rules for which values count, were refined after results on those cases had been seen, though nothing was fitted to them. With an earlier build of VASP, no larger supercell and the atoms held, a blind test missed our pass mark on 20 donors, whose depths were 0.13 eV from measured ones on average (59% of the mean depth). Any level at which the 4f shell of Er gains or loses an electron is missing, and so is any charge that needs one."}, "values": {"host_band_gap_eV": 9.47, "stable_charges": [1, 0, -1], "further_charges_may_be_stable": true, "transition_levels": [{"charges": "+1/0", "above_valence_band_eV": 8.84, "below_conduction_band_eV": 0.63}, {"charges": "0/-1", "above_valence_band_eV": 9.42, "below_conduction_band_eV": 0.05}], "capture_of_a_carrier": {"charge_before": 0, "captures": "hole", "zero_phonon_line_eV": 8.84, "relaxation_energy_eV": 1.44, "mean_phonon_energy_meV": 56, "huang_rhys_factor": 25.7, "classical_barrier_to_nonradiative_capture_eV": 9.51, "emission_peak_if_radiative_eV": 7.4, "emission_width_at_300_K_eV": 0.75}}}, "DD-RSH-CAM": {"method": {"name": "DD-RSH-CAM supercell at one k-point, with the atoms relaxed from where r²SCAN left them after a search in PBEsol, and corrected for its size, with r²SCAN's changes of energy in a larger supercell of 192 atoms, with the 4f electrons of Er held in the core, as many as Er³⁺ has", "program": "Our DFT code, after the semilocal runs in VASP 6.6.1, with our own scripts for the search, the relaxations and the size correction", "known_error": "As it's run here, 20 levels of single donors were 0.15 eV from measured ones on average, or 50% of their mean depth, and mostly too deep. The tests of the method as it's run here weren't blind: the calculation, and our rules for which values count, were refined after results on those cases had been seen, though nothing was fitted to them. With an earlier build of VASP, no larger supercell and the atoms held, a blind test missed our pass mark on 17 donors, whose depths were 0.19 eV from measured ones on average (79% of the mean depth). Any level at which the 4f shell of Er gains or loses an electron is missing, and so is any charge that needs one."}, "values": {"host_band_gap_eV": 14.21, "stable_charges": [1, 0, -1], "further_charges_may_be_stable": true, "transition_levels": [{"charges": "+1/0", "above_valence_band_eV": 12.27, "below_conduction_band_eV": 1.95}, {"charges": "0/-1", "above_valence_band_eV": 13.04, "below_conduction_band_eV": 1.18}], "capture_of_a_carrier": {"charge_before": 0, "captures": "hole", "zero_phonon_line_eV": 12.27, "relaxation_energy_eV": 1.65, "mean_phonon_energy_meV": 58, "huang_rhys_factor": 28.2, "classical_barrier_to_nonradiative_capture_eV": 17.09, "emission_peak_if_radiative_eV": 10.62, "emission_width_at_300_K_eV": 0.81}}}}, "agreement": "The functionals r²SCAN, HSE06 and DD-RSH-CAM agree that this defect can turn positive (a donor level), but not on whether it can also turn negative (an acceptor level): in r²SCAN it is stable at a charge of +1 and 0; in HSE06 and DD-RSH-CAM at +1, 0 and −1. A level counts here however deep it is, and needn't dope the crystal. Further charges may be stable in each. Of the levels that can be compared, (+1/0) differs most: HSE06 and DD-RSH-CAM put it 93% and 86% of the way up their gaps, and differ by 7% of the gap. Levels that aren't settled in r²SCAN are left out of this comparison, and may differ more. These results aren't independent: the hybrids start from r²SCAN's structures and spins, or from each other's, and try no other charge, and r²SCAN takes HSE06's band edges.", "formation_energy_from_the_elements_in_mid_gap": {"about": "The guest comes from its element at 0 K, and any atom that it replaces returns to its own, so no compound limits their chemical potentials. The Fermi level is in the middle of HSE06's gap, and each method has its own lowest charge there. The elements have r²SCAN's structures and magnetic orders in each method, but for weak moments and moves worth under 0.05 eV, and any change that r²SCAN found in a larger supercell is added in each. Unless it's noted otherwise, the r²SCAN and rev-vdW-DF2 values are VASP's, shifted by our DFT code's difference from it on single points in r²SCAN. The HSE06 value comes from the same code and supercells as its levels, with no dispersion forces. The rev-vdW-DF2 value comes from single points in VASP on r²SCAN's structures and spins, at each charge within 0.5 eV of the lowest in r²SCAN. HSE06's and rev-vdW-DF2's formation energies haven't been checked against measurements. The shift of VASP's values is 0.38 eV upwards. The 4f electrons of Er are held in the core, in the metal too, which may move all these values alike by some tenths of an eV.", "r²SCAN": {"program": "VASP, shifted towards our DFT code", "charge": 1, "energy_eV": -1.66}, "HSE06": {"program": "our DFT code", "charge": 1, "energy_eV": -1.65, "by_charge_with_fermi_level_at_valence_band_top_eV": {"+1": -6.38, "0": 2.46, "−1": 11.87}}, "rev-vdW-DF2": {"program": "VASP, shifted towards our DFT code", "charge": 1, "energy_eV": -1.3}, "agreement": {"on_the_sign": "they agree", "spread_eV": 0.36, "spread_as_percent_of_the_mean_size": 23}}, "explaining_quantities": {"about": "These are for the first supercell, and the charges that came out stable, except those whose energy is only an estimate. Each functional relaxes from the last one's structure, and stops once it's predicted to gain under 8 meV more (16 in r²SCAN, after its first step), so distances may be a few hundredths of an Å off its own minimum, or still the last one's. One k-point can split bonds that should be equal, by as much as 6% for a soft centre in a narrow gap, and so a splitting of that size doesn't show a real distortion. A guest's move off its site may be false too. Orbitals are Kohn–Sham ones at the supercell's one k-point, which misses the band edges, and count from that functional's own valence-band top with no correction for the cell's charge, so they aren't transition levels. The nearest atoms needn't all be bonded.", "host_band_edges_on_r²SCAN's_structure_with_the_mean_potentials_aligned": {"r²SCAN": {"valence_band_top_eV": 0.0, "conduction_band_bottom_eV": 8.05}, "HSE06": {"valence_band_top_eV": -1.13, "conduction_band_bottom_eV": 8.34}}, "host_static_permittivity_in_r²SCAN_principal_values": [4.6, 5.4, 5.4], "r²SCAN": {"moments_and_shares": "within VASP's atomic spheres", "nearest_atoms_of_the_replaced_atom_Å": {"F": [1.98, 1.98, 1.99, 1.99, 1.99, 1.99]}, "by_charge": {"+1": {"no_atom_moved_in_this_functional": true, "nearest_atoms_Å": {"F": [2.11, 2.11, 2.13, 2.13, 2.13, 2.13]}, "guest_off_its_site_Å": 0.01, "largest_move_of_a_host_atom_Å": 0.16, "the_cell's_moment_μB": 0, "highest_filled_orbital": {"eV": -0.17, "percent_on_the_guest": 0}, "lowest_empty_orbital": {"eV": 8.33, "percent_on_the_guest": 63}}, "0": {"is_settled": false, "nearest_atoms_Å": {"F": [2.14, 2.15, 2.25, 2.25, 2.25, 2.26]}, "guest_off_its_site_Å": 0.01, "largest_move_of_a_host_atom_Å": 0.3, "percent_of_the_trapped_carrier_on_the_guest": 88}}}, "HSE06": {"moments_and_shares": "Hirshfeld's and Voronoi's, in our DFT code", "nearest_atoms_of_the_replaced_atom_Å": {"F": [1.98, 1.98, 1.99, 1.99, 1.99, 1.99]}, "by_charge": {"+1": {"nearest_atoms_Å": {"F": [2.13, 2.13, 2.15, 2.15, 2.15, 2.15]}, "guest_off_its_site_Å": 0.01, "largest_move_of_a_host_atom_Å": 0.18, "the_cell's_moment_μB": 0, "highest_filled_orbital": {"eV": -0.17, "percent_on_the_guest": 0}, "lowest_empty_orbital": {"eV": 9.74, "percent_on_the_guest": 28}}, "0": {"nearest_atoms_Å": {"F": [2.15, 2.15, 2.24, 2.24, 2.26, 2.26]}, "guest_off_its_site_Å": 0.01, "largest_move_of_a_host_atom_Å": 0.3, "the_cell's_moment_μB": 1, "moment_on_the_guest_μB": 0.54, "highest_filled_orbital": {"eV": 8.69, "percent_on_the_guest": 44}, "lowest_empty_orbital": {"eV": 9.98, "percent_on_the_guest": 4}}, "-1": {"nearest_atoms_Å": {"F": [2.14, 2.17, 2.17, 2.23, 2.31, 2.32]}, "guest_off_its_site_Å": 0.4, "largest_move_of_a_host_atom_Å": 0.92, "the_cell's_moment_μB": 0, "highest_filled_orbital": {"eV": 7.73, "percent_on_the_guest": 23}, "lowest_empty_orbital": {"eV": 10.22, "percent_on_the_guest": 6}}}}, "DD-RSH-CAM": {"moments_and_shares": "Hirshfeld's and Voronoi's, in our DFT code", "nearest_atoms_of_the_replaced_atom_Å": {"F": [1.99, 1.99, 1.99, 1.99, 1.99, 1.99]}, "by_charge": {"+1": {"nearest_atoms_Å": {"F": [2.14, 2.14, 2.15, 2.16, 2.16, 2.16]}, "guest_off_its_site_Å": 0.01, "largest_move_of_a_host_atom_Å": 0.19, "the_cell's_moment_μB": 0, "highest_filled_orbital": {"eV": -0.17, "percent_on_the_guest": 0}, "lowest_empty_orbital": {"eV": 14.5, "percent_on_the_guest": 21}}, "0": {"nearest_atoms_Å": {"F": [2.18, 2.18, 2.27, 2.27, 2.28, 2.28]}, "guest_off_its_site_Å": 0.01, "largest_move_of_a_host_atom_Å": 0.33, "the_cell's_moment_μB": 1, "moment_on_the_guest_μB": 0.63, "highest_filled_orbital": {"eV": 10.7, "percent_on_the_guest": 53}, "lowest_empty_orbital": {"eV": 14.74, "percent_on_the_guest": 4}}, "-1": {"nearest_atoms_Å": {"F": [2.16, 2.17, 2.17, 2.25, 2.32, 2.33]}, "guest_off_its_site_Å": 0.4, "largest_move_of_a_host_atom_Å": 0.91, "the_cell's_moment_μB": 0, "highest_filled_orbital": {"eV": 9.94, "percent_on_the_guest": 24}, "lowest_empty_orbital": {"eV": 14.97, "percent_on_the_guest": 6}}}}}, "structure": {"host": {"relaxed_in": "r²SCAN", "relaxed_by": "our DFT code", "cell": {"a": 4.619, "c": 3.045}, "sites": [["Mg", "2a", 0, 0, 0], ["F", "4f", 0.303, 0.303, 0]], "starting_structure": "a measured one from the Crystallography Open Database"}, "defect_in_r²SCAN": {"supercell_vectors_Å": [[9.239, 0.0, -3.045], [0.0, 4.619, -9.134], [4.619, 9.239, 0.0]], "the_16_nearest_atoms_from_the_guest_by_charge_Å": {"+1": [["F", 1.51, 1.47, 0.0], ["F", -1.49, -1.49, 0.0], ["F", -0.94, 0.92, 1.67], ["F", -0.94, 0.93, -1.67], ["F", 0.95, -0.94, -1.66], ["F", 0.95, -0.94, 1.66], ["Mg", 0.01, -0.01, 3.18], ["Mg", 0.01, -0.01, -3.18], ["F", -1.35, 3.1, 0.0], ["F", -3.14, 1.34, 0.01], ["F", 1.37, -3.13, 0.0], ["F", 3.17, -1.36, -0.01], ["F", 1.43, 1.38, -3.02], ["F", -1.41, -1.41, 3.02], ["F", 1.41, 1.39, 3.02], ["F", -1.39, -1.41, -3.02]], "0, not settled": [["F", 1.53, 1.51, 0.01], ["F", -1.54, -1.51, 0.01], ["F", -0.95, 0.94, -1.8], ["F", 0.95, -0.94, -1.81], ["F", 0.94, -0.94, 1.82], ["F", -0.95, 0.94, 1.81], ["Mg", 0.0, 0.0, -3.19], ["Mg", -0.01, 0.0, 3.21], ["F", -1.41, 3.2, 0.01], ["F", 1.4, -3.2, 0.0], ["F", 3.21, -1.39, 0.0], ["F", -3.22, 1.38, 0.01], ["Mg", 2.32, -2.3, 1.54], ["Mg", -2.33, 2.3, -1.53], ["Mg", 2.32, -2.31, -1.54], ["Mg", -2.33, 2.31, 1.55]]}}}, "notes": {"on all the methods": ["Charges from +1 to −1 were calculated, in a supercell of 78 atoms whose images lie 9.7 Å apart. There, at one mean-value k-point, away from Γ, VASP relaxed 17 defect structures with PBEsol, and then, with r²SCAN, the best at each charge that the defect held. A relaxation stops, often at its first step in the second functional, once it is predicted to gain under 4 meV more in the first or 8 meV in the second (16 after its first step), and that gain is counted. One that runs out of steps may have up to 50 meV left. The size correction (after Kumagai and Oba) uses a static permittivity of 4.6 to 5.4 by axis. Of the structures in PBEsol, 4 began from random distortions, at a charge of +1. Where PBEsol left other forms near the best there, the lowest few were relaxed in r²SCAN too. Last, one in PBEsol began from the best structure of a nearby charge. That stage found no clearly lower state that is counted.", "The 4f electrons of Er are held in the core, so any band edge, level or trapping that they would bring is left out. At a charge of −1 the extra electrons spread widely from each of the search's usual starting structures that settled in PBEsol, whose conduction band lies too low. So four distorted starting structures were relaxed again at a k-point where that band lies 0.75 eV higher. The lowest structure that kept those electrons localised was relaxed in r²SCAN at the usual k-point, and kept them there too.", "Only the nearest neighbours are listed, so longer bonds may be left out.", "Every value leaves out spin–orbit coupling, which in r²SCAN hardly changes the host's gap.", "The host was relaxed with its symmetry kept. On a coarser k-mesh that both codes took, VASP's gap with the supercell's PAW files differs from our DFT code's in HSE06 by −0.035 eV (−0.4%), and in DD-RSH-CAM by −0.087 eV (−0.6%). The conduction-band bottom is set by our DFT code's gap, so depths below it from VASP's cells would change by as much against VASP's own.", "DD-RSH-CAM's share of exact exchange comes from the electronic permittivity in r²SCAN, and wasn't made self-consistent. Fitted to the screening in the random-phase approximation on r²SCAN's bands, its inverse range is 1.53 Å⁻¹.", "The search can still miss a lower structure. In 91 settled defects of a random sample, twelve further random starting structures at each charge that they held lowered the least energy at some Fermi level by over 0.1 eV in 11, in r²SCAN's first supercell. The median of those falls was 0.4 eV (17% of the gap), and the largest 1.9 eV. Counting unstable charges too, 27 of 424 states fell by over 0.1 eV. This record's values include no such further random structures.", "To scale any error here, 0.1 eV is 1.1% of this crystal's gap in HSE06. The tests and other runs of ours that the methods' notes cite mostly used earlier builds of the programs."], "on r²SCAN": ["Aligned by the mean electrostatic potential, HSE06's valence-band top lies 1.13 eV below r²SCAN's, and its conduction-band bottom 0.29 eV above r²SCAN's, whose gap is 8.05 eV with the supercell's settings. Unless it is said below, a deep level stays put while those edges move, so its depth changes by that edge's shift.", "With r²SCAN, VASP also relaxed the states that are stable or nearly so in a larger supercell, of 192 atoms whose images lie 13.1 Å apart, and corrected them likewise. That changed their energies by +0.03 eV at +1 and −0.03 eV at 0 with the electron trapped. The results include those changes, while the structures and the relaxation that follows a capture are the first cell's. Any other charge takes the change of the nearest one that was repeated without a trapped carrier. Counting from the valence-band top, the first cell alone gave (+1/0) at 7.62 eV. Not all of that is settled.", "It isn't known whether the defect can turn negative.", "At a charge of +1, it has 6 F at 2.12 Å, where Mg had 6 F at 1.99 Å. At a charge of 0 the defect has the localised electron. 88% of its orbital is on one Er. The Er's 6 bonds to F, of 2.12 Å, lengthen by between 0.04 and 0.13 Å.", "The following capture's numbers are only for information, and aren't settled, since the energy of one of its two charges isn't. At a charge of 0 the defect can capture a hole from the valence-band top, which frees 7.56 eV. The atoms then move, by 1.8 amu^½ Å in mass-weighted distance, and give 1.50 eV to phonons, so the emission peaks at 6.06 eV. Of that relaxation, 0.67 eV is the correction for the cell's size, mostly for the ions' polarisation beyond it. The motion and its forces are only those within the cell. By the forces that set off that motion, the phonons' mean energy is 59 meV, and so the Huang–Rhys factor is 26. That makes the band 0.70 eV wide at half its height in the cold, and 0.77 eV at 300 K. The two states' parabolas cross 6.1 eV up, which is the classical barrier to capture without light. Any error in HSE06's gap passes into these energies.", "At a charge of 0 the electron settles deeply on Er, whose empty levels r²SCAN may put far too low, so that charge's energy and levels aren't settled.", "These numbers aren't settled, and are only for information. With the Fermi level at the valence-band top, the formation energy came out at 1.17 eV at a charge of 0. A localised carrier's energy is from an orbital of the distorted cell without it, and moves with its band edge from r²SCAN to HSE06. Counted from the valence-band top, the runs put the level (+1/0) at 7.56 eV.", "With the Fermi level at the valence-band top, the formation energy is 11.98 eV at a charge of −1. By these runs that charge is never stable, and in a larger cell the defect may not keep it.", "HSE06 often makes so wide a gap too narrow, by a few tenths of an eV or, in the widest, by over 2 eV, so levels may lie further from one edge or both than is given, and one just inside the true gap may be missed. The edges' error also passes into the formation energies of charged states, and of those with a shallow or localised carrier.", "The formation energies count from the elements at 0 K, and not from a real growth, since a compound that limits that is held out so that predictions can be checked on it. So they don't tell how readily the defect forms, and may be below zero."], "on HSE06": ["Our DFT code then relaxed the perfect cell and four of the defect's structures in HSE06, on the same lattice. The perfect cell's atoms hardly moved. The valence-band top and the gap of 9.47 eV are HSE06's by our DFT code for the crystal's own cell, whose atoms were relaxed likewise, but on a k-mesh and with its symmetry kept. That hardly changed the gap.", "At each structure's end our DFT code searched for a lower electronic state, with the net spin free. The atoms were held in that search, so it can miss a state that is lower only once they have moved. For the states that count it found none more than 0.03 eV lower.", "With r²SCAN, VASP also relaxed the states that are stable or nearly so in a larger supercell, of 192 atoms whose images lie 13.1 Å apart, and corrected them likewise. That changed their energies by +0.03 eV at +1 and −0.03 eV at 0. HSE06 wasn't run in that cell, and its energies at those charges are given the same changes. Any other charge takes the change of the nearest one that was repeated without a trapped carrier. Where its own electron is spread and not trapped, that state takes the change of the one without it.", "As the Fermi level rises through the gap, the defect's charge goes from +1 to 0, then −1. (+1/0) lies 8.84 eV above the valence-band top and 0.63 eV below the conduction-band bottom. (0/−1) lies 9.42 eV above the valence-band top and 0.05 eV below the conduction-band bottom.", "Counting from the valence-band top, the study from r²SCAN's energies, in the same gap, has (+1/0) at 7.56 eV. That study's energy at a charge of 0 isn't plain r²SCAN's, whose self-interaction tends to spread a carrier. The trapped electron's energy is taken from its orbital, as calculated in the same structure without that carrier. Not all of that study's levels are settled.", "At a charge of +1, it has 6 F at 2.13 to 2.15 Å, where Mg had 6 F at 1.99 Å. At a charge of 0, with one unpaired electron and 54% of the atoms' spin on one Er, it has 6 F at 2.15 to 2.26 Å, where Mg had 6 F at 1.99 Å. At a charge of −1, it has 6 F at 2.14 to 2.32 Å, where Mg had 6 F at 1.99 Å, and lies 0.4 Å off the site, and one F atom has moved 0.9 Å away from the defect's site.", "The defect's own relaxation in HSE06 gained 0.03 eV at +1, 0.02 eV at 0 and 0.01 eV at −1. With self-interaction taken out, the study in r²SCAN traps an electron 1.91 eV from the conduction-band bottom, at a charge of 0. Methods can differ by half an eV or more on such a carrier, even on one structure.", "At a charge of 0 the defect can capture a hole from the valence-band top, which frees 8.84 eV. The atoms then move, by 1.9 amu^½ Å in mass-weighted distance, and give 1.44 eV to phonons, so the emission peaks at 7.40 eV. Of that relaxation, 0.66 eV is the correction for the cell's size, mostly for the ions' polarisation beyond it. The motion and its forces are only those within the cell. By the forces that set off that motion, the phonons' mean energy is 56 meV, and so the Huang–Rhys factor is 26. That makes the band 0.67 eV wide at half its height in the cold, and 0.75 eV at 300 K. The two states' parabolas cross 9.5 eV up, which is the classical barrier to capture without light. Any error in HSE06's gap passes into these energies. Stiff modes rule the phonons' mean energy, so the Huang–Rhys factor is a lower bound. This isn't the light of a transition within Er's own d or f shells, which wasn't calculated. This hybrid's light, as it's calculated here, wasn't checked against measurement.", "No starting structure put a second electron into the first one's distortion, so a state with two may lie lower than any here, which would deepen its level or add one.", "The level (0/−1) lies so near the conduction-band bottom that the charge −1 may not be stable. HSE06 often makes so wide a gap too narrow, by a few tenths of an eV or, in the widest, by over 2 eV, so levels may lie further from one edge or both than is given, and one just inside the true gap may be missed."], "on DD-RSH-CAM": ["Our DFT code then relaxed the perfect cell and four of the defect's structures in DD-RSH-CAM, on the same lattice. The perfect cell's atoms moved by up to 0.01 Å, which gained 0.03 eV, and the defect's structures were given the same moves beforehand. The valence-band top and the gap of 14.21 eV are DD-RSH-CAM's by our DFT code for the crystal's own cell, whose atoms were relaxed likewise, but on a k-mesh and with its symmetry kept. That widened the gap by 0.01 eV. DD-RSH-CAM's share of exact exchange falls from 100% at short range to 51% at long range, which is the inverse of the crystal's electronic permittivity, and is half way between at 0.3 Å.", "At each structure's end our DFT code searched for a lower electronic state, with the net spin free. The atoms were held in that search, so it can miss a state that is lower only once they have moved. For the states that count it found none more than 0.03 eV lower.", "With r²SCAN, VASP also relaxed the states that are stable or nearly so in a larger supercell, of 192 atoms whose images lie 13.1 Å apart, and corrected them likewise. That changed their energies by +0.03 eV at +1 and −0.03 eV at 0. DD-RSH-CAM wasn't run in that cell, and its energies at those charges are given the same changes. Any other charge takes the change of the nearest one that was repeated without a trapped carrier. Where its own electron is spread and not trapped, that state takes the change of the one without it.", "As the Fermi level rises through the gap, the defect's charge goes from +1 to 0, then −1. (+1/0) lies 12.27 eV above the valence-band top and 1.95 eV below the conduction-band bottom. (0/−1) lies 13.04 eV above the valence-band top and 1.18 eV below the conduction-band bottom.", "Counting from the valence-band top, the study from r²SCAN's energies, in HSE06's gap of 9.5 eV, has (+1/0) at 7.56 eV. That puts (+1/0) 1.91 eV below HSE06's conduction-band bottom. That study's energy at a charge of 0 isn't plain r²SCAN's, whose self-interaction tends to spread a carrier. The trapped electron's energy is taken from its orbital, as calculated in the same structure without that carrier. Not all of that study's levels are settled.", "At a charge of +1, it has 6 F at 2.15 Å, where Mg had 6 F at 1.99 Å. At a charge of 0, with one unpaired electron and 63% of the atoms' spin on one Er, it has 6 F at 2.18 to 2.28 Å, where Mg had 6 F at 1.99 Å. At a charge of −1, it has 6 F at 2.16 to 2.33 Å, where Mg had 6 F at 1.99 Å, and lies 0.4 Å off the site, and one F atom has moved 0.9 Å away from the defect's site.", "The defect's own relaxation in DD-RSH-CAM gained 0.05 eV at +1, 0.07 eV at 0 and 0.04 eV at −1. With self-interaction taken out, the study in r²SCAN traps an electron 1.91 eV from the conduction-band bottom, at a charge of 0. Methods can differ by half an eV or more on such a carrier, even on one structure.", "At a charge of 0 the defect can capture a hole from the valence-band top, which frees 12.27 eV. The atoms then move, by 1.9 amu^½ Å in mass-weighted distance, and give 1.65 eV to phonons, so the emission peaks at 10.62 eV. Of that relaxation, 0.70 eV is the correction for the cell's size, mostly for the ions' polarisation beyond it. The motion and its forces are only those within the cell. By the forces that set off that motion, the phonons' mean energy is 58 meV, and so the Huang–Rhys factor is 28. That makes the band 0.73 eV wide at half its height in the cold, and 0.81 eV at 300 K. The two states' parabolas cross 17.1 eV up, which is the classical barrier to capture without light. Any error in DD-RSH-CAM's gap passes into these energies. Stiff modes rule the phonons' mean energy, so the Huang–Rhys factor is a lower bound. This isn't the light of a transition within Er's own d or f shells, which wasn't calculated. This hybrid's light, as it's calculated here, wasn't checked against measurement.", "No starting structure put a second electron into the first one's distortion, so a state with two may lie lower than any here, which would deepen its level or add one.", "In our tests on seven alkali halides, DD-RSH-CAM's gap was within 0.45 eV of the measured one in five, and 0.8 and 1.3 eV too wide in the two fluorides. So this gap may be too wide, and levels may lie nearer one edge or both than is given."]}, "run_times": ["HSE06 single point, with a search for lower states, in our DFT code, 2 runs (78 atoms): 88 to 225 s each on 8 vCPUs (AMD EPYC).", "HSE06 relaxation, with a search for lower states, in our DFT code, 5 runs (78 atoms): 119 to 975 s each on 8 vCPUs (AMD EPYC, Intel Xeon).", "HSE06 band edges of the host in our DFT code (6 atoms): 5 s on 16 vCPUs (AMD EPYC).", "HSE06 relaxation of the host's own cell in our DFT code (6 atoms): 10 s on 8 vCPUs (AMD EPYC).", "HSE06 band edges of the host in our DFT code (6 atoms): 11 s on 8 vCPUs (AMD EPYC).", "DD-RSH-CAM single point, with a search for lower states, in our DFT code, 2 runs (78 atoms): 279 to 546 s each on 8 vCPUs (AMD EPYC).", "DD-RSH-CAM relaxation, with a search for lower states, in our DFT code, 5 runs (78 atoms): 270 to 2,871 s each on 8 vCPUs (AMD EPYC, Intel Xeon).", "DD-RSH-CAM band edges of the host in our DFT code (6 atoms): 10 s on 16 vCPUs (AMD EPYC).", "DD-RSH-CAM relaxation of the host's own cell in our DFT code (6 atoms): 80 s on 8 vCPUs (Intel Xeon).", "DD-RSH-CAM band edges of the host in our DFT code (6 atoms): 14 s on 8 vCPUs (AMD EPYC).", "HSE06 single point of a reference in our DFT code, 2 runs (2 atoms): 24 to 30 s each on 8 vCPUs (AMD EPYC).", "r²SCAN single point, with a search for lower states, in our DFT code, 3 runs (78 atoms): 30 to 99 s each on 8 vCPUs (AMD EPYC, Intel Xeon).", "r²SCAN single point of a reference in our DFT code, 2 runs (2 atoms): 4 to 18 s each on 8 vCPUs (AMD EPYC, Intel Xeon)."]}